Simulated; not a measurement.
{"formula": "KMgF3", "space_group": "Pm-3m", "property": "point defect", "of": {"defect": "V on Mg's site"}, "method": {"name": "HSE06 supercell at one k-point, with the atoms held where r²SCAN left them after a search in PBEsol, and corrected for its size", "program": "VASP 6.6.1, with our DFT code for the band gap and the permittivities, and pydefect 0.10.1 for the correction", "known_error": "Twelve levels of V to Ni in five semiconductors, none an oxide or halide, lay 0.2 eV too near the valence band on average and up to 0.75."}, "notes": ["VASP then ran HSE06 on four of the defect's structures and on the perfect cell, with the atoms held. Those are the states that were stable in r²SCAN or might become so, with any other spin that lay lowest in PBEsol but that neither of the two could hold, and the hybrid hasn't tested any other charge. The valence-band top is the perfect cell's highest level, moved by r²SCAN's step from its k-point to the true top, and the gap of 9.6 eV is HSE06's by our DFT code.", "Where V has a partly filled d or f shell, its levels are less sure, since its structures and spins come from semilocal functionals, and a hybrid too can misplace such a shell.", "Only the nearest neighbours are listed, so longer bonds may be left out.", "The remaining notes are on the crystal's structure and ground state.", "The gap of a halide in r²SCAN is typically 25 to 35% too narrow, by our tests."], "caution": "Some of these results are doubtful; see the notes after them.", "structure": {"cell": {"a": 3.981}, "sites": [["K", "1a", 0, 0, 0], ["Mg", "1b", 0.5, 0.5, 0.5], ["F", "3c", 0, 0.5, 0.5]], "relaxed_in": "r²SCAN", "starting_structure": "a measured one from the Crystallography Open Database"}, "values": {"host_band_gap_eV": 9.61, "stable_charges": [2, 1, 0], "transition_levels": [{"charges": "+2/+1", "above_valence_band_eV": 2.02, "below_conduction_band_eV": 7.58}, {"charges": "+1/0", "above_valence_band_eV": 5.22, "below_conduction_band_eV": 4.38}]}, "ground_state": {"method": "r²SCAN", "program": "our DFT code", "energy_above_hull_meV_per_atom": 0, "magnetic_order": "none"}, "notes_on_the_results": {"notes": ["Charges from +3 to −1 were calculated, in a supercell of 60 atoms whose images lie 9.8 Å apart. There, at one mean-value k-point, away from Γ, VASP relaxed 23 defect structures with PBEsol, and then, with r²SCAN, the best at each charge that the defect held. A relaxation stops, often at its first step in the second functional, once it is predicted to gain under 4 meV more in the first or 8 meV in the second, and that gain is counted. One that runs out of steps may have up to 50 meV left. The size correction (after Kumagai and Oba) uses a static permittivity of 6.2.", "As the Fermi level rises through the gap, the defect's charge goes from +2 to +1, then 0. (+2/+1) lies 2.02 eV above the valence-band top and 7.58 eV below the conduction-band bottom. (+1/0) lies 5.22 eV above the valence-band top and 4.38 eV below the conduction-band bottom. No negative state was found to be stable in the gap.", "Counting from the valence-band top, the study from r²SCAN's energies, in the same gap, has (+3/+2) at 0.31 eV; (+2/+1) at 2.44 eV; (+1/0) at 5.26 eV.", "At a charge of +2, with one unpaired electron and 97% of the atoms' spin on one V, it has 6 F at 1.86 Å, where Mg had 6 F at 1.99 Å. At a charge of +1, with two unpaired electrons and 97% of the atoms' spin on one V, it has 6 F at 1.94 Å, where Mg had 6 F at 1.99 Å. At a charge of 0, with three unpaired electrons and 98% of the atoms' spin on one V, it has 6 F at 2.07 Å, where Mg had 6 F at 1.99 Å.", "HSE06 often makes so wide a gap too narrow, by a few tenths of an eV or, in the widest, by over 2 eV, so levels may lie further from one edge or both than is given, and one just inside the true gap may be missed."]}, "run_times": {"this_property": ["Our DFT code, r²SCAN single point (5 atoms, 128 k-points): 5 s on 4 vCPUs (AMD EPYC).", "Our DFT code, HSE06 single point with band energies (5 atoms, 5×5×5 k-mesh, bands at 1 k-point): 14 s on 16 vCPUs (AMD EPYC).", "Our DFT code, r²SCAN single point with band energies (5 atoms, 250 k-points, bands at 4 k-points): 5 s on 4 vCPUs (AMD EPYC).", "Our DFT code, r²SCAN DFPT Γ-point phonons, permittivity and Born charges with their ground state (5 atoms, 128 k-points, further k-points of its own for the field's response): 13 s on 4 vCPUs (AMD EPYC).", "pydefect, finite-size charge corrections, 26 runs: 2 to 3 s each on 4 vCPUs (AMD EPYC), summing to 63 s.", "Its runs, timed or not, include those on the perfect crystal, and the semilocal search for the defect's structures."]}}